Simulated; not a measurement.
{"step": "CH2CO* → CH2* + CO*", "face": "Mo(110)", "about": "Part of a network of reactions for the thermal atomic layer deposition of Mo on itself. The slab was cut from the crystal at rev-vdW-DF2's lattice (a = 3.149 Å), and is 6.7 Å thick, with its lowest 50% of atoms held. In rev-vdW-DF2's tests of this slab with Cl, CO and an adatom, a finer k-mesh than the energies' moved an energy of adsorption by up to 0.03 eV (1.5%), a wider cell (where the site was the same) by 0.02 eV (0.8%), and more held layers by 0.02 eV (0.9%), where the percentages are of those energies' mean size. ", "method": "Plane-wave PAW DFT in our DFT code. rev-vdW-DF2 made the structures and vibrations, from starts that learned potentials proposed, and r²SCAN+rVV10, optB88-vdW and RPBE are single points on those structures. optB88-vdW is close kin to rev-vdW-DF2, so their agreement shows little, and RPBE has no dispersion, so it binds large fragments too weakly. A star marks what is adsorbed. Each fragment is alone in its cell on a clean face, where a film that grows is crowded and rough. Energies are electronic, with no zero-point energy unless they say so. The slab is Mo64, with its lowest 32 atoms held, in a cell of 1.12 nm² by 22.5 Å, with a dipole correction. Its k-mesh is 2×2 shifted for structures and 3×3 for energies, which are extrapolated from a Gaussian smearing of 0.2 eV. Each energy had a search for lower electronic states. rev-vdW-DF2's also tested for a magnet, and the other methods have spin only where it found one. Wavenumbers are with the slab held still, so by the reduced mass the stretch of a bond to one of its atoms is too low, by up to about half where that atom is much the lighter. Reactants and products are each at their lowest found, and apart, from runs that aren't among those timed here. Free molecules and solids were relaxed in rev-vdW-DF2 too, in cells and meshes of their own, and each method has one cutoff for them and the slab. Atoms count as bonded within 1.22 times the sum of their covalent radii plus 0.1 Å, and hollows of different stacking aren't told apart.", "search": "The learned potential PET-MAD began 18 scans and 40 guesses with the bonds half made, and refined the lowest, which it also tried at 24 other places. Another learned potential climbed from 32 copies of the lowest tops. DFT tried 2 of the lowest paths, and a lower one may exist. Moves between sites and conformers are taken to be faster than the step. One calculator jumped between all these structures, which is the likely cause of any warning on its trajectory's energy.", "known_errors": ["Against 15 barriers of small molecules on Ru, Rh, Ir and NiAl, derived from measurements (three are those of functionals that match molecular beams, one of them RPBE), the mean absolute error was 0.41 eV (46% of the mean size) in rev-vdW-DF2, 0.50 (55%) in r²SCAN+rVV10, 0.35 (39%) in optB88-vdW and 0.16 (18%) in RPBE. On average rev-vdW-DF2 put the 7 from the gas 0.56 eV (77%) too low, the 5 splittings on the surface 0.29 eV (31%) too low and the 3 recombinations 0.28 eV (22%) too high. In rev-vdW-DF2, 29 differences between them of over 0.2 eV (0.87 on average) were 58% off, and 86% had the right sign. So rev-vdW-DF2 missed our pass mark (0.2 eV and 25%, with differences under 50% off and 85% right in sign). RPBE met it. Trends between faces are barely tested. No measured case had a halogen, a precursor or a large ligand, or was on Mo or a silicide.", "A random 162 steps were searched again on PET-MAD alone, about three times as hard and from another seed. In rev-vdW-DF2 its top was over 0.1 eV lower (about 14% of a typical barrier) in 24, and that much higher in 11. Only 10 of the lower ones were converged saddles that lead to the products, and those were at most 0.5 eV lower.", "As a test of the program alone, VASP made r²SCAN+rVV10 single points on the same structures for 1099 steps of smaller fragments without spin. Its barriers differed from our DFT code's by a mean 0.004 eV (0.6% of their mean size), and by at most 0.03."], "outcome": "The top is a saddle that was converged on DFT's forces, with a negative curvature along its mode. DFT relaxations from its two sides gave the structures before and after it. Those could stop at 0.05 eV/Å, so either may be a shelf and no true minimum.", "top_above_the_reactants_eV": {"rev-vdW-DF2": 0.71, "r²SCAN+rVV10": 0.71, "optB88-vdW": 0.78, "RPBE": 0.66, "range": "0.12 eV, 17% of their mean size (0.07 eV without RPBE)"}, "top_above_the_free_molecule_eV": {"rev-vdW-DF2": -2.11, "r²SCAN+rVV10": -2.36, "optB88-vdW": -2.01, "RPBE": -1.19, "range": "1.17 eV, 61% of their mean size (0.35 eV without RPBE)", "signs": "agree"}, "reaction_energy_eV": {"rev-vdW-DF2": -0.02, "r²SCAN+rVV10": -0.12, "optB88-vdW": 0.04, "RPBE": -0.13, "range": "0.17 eV, of values near zero (0.16 eV without RPBE)", "signs": "differ"}, "rates": {"about": "By transition-state theory, at kT/h over the highest in free energy of the top and the two sides, with no tunnelling, diffusion or count of equivalent paths. Where two fragments meet, a constant is per site, and is to be multiplied by both coverages. The adsorbate's atoms vibrate harmonically on a rigid slab, with imaginary modes and those under 50 cm⁻¹ raised to that, which understates the entropy of what is loosely bound.", "°C": [200, 300, 400], "forward": {"rev-vdW-DF2_zero_point_change_to_the_top_eV": -0.08, "rev-vdW-DF2_prefactor_over_the_top_at_300_°C_per_s": "8.8e+12", "log10_rate_constant_per_s": {"rev-vdW-DF2": [6.2, 7.4, 8.3], "r²SCAN+rVV10": [6.3, 7.5, 8.3], "optB88-vdW": [5.5, 6.8, 7.8], "RPBE": [6.7, 7.9, 8.7], "range": [1.2, 1.1, 0.9], "range_without_RPBE": [0.8, 0.7, 0.5]}}, "backward": {"rev-vdW-DF2_zero_point_change_to_the_top_eV": 0.07, "rev-vdW-DF2_prefactor_over_the_top_at_300_°C_per_s": "3.2e+11", "log10_rate_constant_per_s": {"rev-vdW-DF2": [3.1, 4.5, 5.5], "r²SCAN+rVV10": [2.0, 3.6, 4.7], "optB88-vdW": [2.9, 4.4, 5.4], "RPBE": [2.4, 4.0, 5.0], "range": [1.1, 0.9, 0.8], "range_without_RPBE": [1.1, 0.9, 0.8]}}, "from_the_gas": {"about": "Of an ideal gas that is trapped at every collision, and then either leaves or takes this step, on 15 sites a nm².", "collisions_per_site_and_s_at_10_Pa": [12000.0, 11000.0, 10000.0], "log10_chance_per_collision": {"rev-vdW-DF2": [0.0, 0.0, 0.0], "r²SCAN+rVV10": [0.0, 0.0, 0.0], "optB88-vdW": [0.0, 0.0, 0.0], "RPBE": [0.0, 0.0, 0.0], "range": [0.0, 0.0, 0.0], "range_without_RPBE": [0.0, 0.0, 0.0]}}}, "in_rev-vdW-DF2": {"apart": {"CH2CO*": "C to 1 Mo; C to 3 Mo; O to 2 Mo", "CH2*": "C to 3 Mo; H to 1 Mo", "CO*": "C to 2 Mo; O to 1 Mo"}, "along_the_path": {"before": {"eV_against_the_top_on_the_structures_mesh": -0.24, "parting_C1–C4_Å": 1.5, "bonded": "C to 3 Mo (×2); H to 1 Mo; O to 1 Mo"}, "top": {"eV_against_the_top_on_the_structures_mesh": 0.0, "parting_C1–C4_Å": 1.85, "bonded": "C to 3 Mo; H to 1 Mo; C to 2 Mo; O to 1 Mo"}, "after": {"eV_against_the_top_on_the_structures_mesh": -0.73, "parting_C1–C4_Å": 3.16, "bonded": "C to 3 Mo (×2); H to 1 Mo; O to 1 Mo"}}, "at_the_top": {"bonds_to_the_slab_Å": {"C1–Mo(s)": [2.24, 2.33, 2.34], "H2–Mo(s)": [2.06], "C4–Mo(s)": [1.98, 2.31], "O5–Mo(s)": [2.32]}, "own_bonds_Å": {"C1–H2": 1.15, "C1–H3": 1.1, "C1–C4": 1.85, "C4–O5": 1.24}, "bader_charge_e": -1.26, "bader_charges_e": {"C1": -0.6, "H2": -0.01, "H3": 0.08, "C4": 0.4, "O5": -1.12}, "work_function_eV": {"clean": 4.84, "with_it": 4.8}, "d_band_centre_of_the_bonded_atoms_when_clean_eV": -0.21, "largest_move_of_a_slab_atom_Å": 0.18, "wavenumbers_cm-1": "323i 168 182 288 364 388 459 517 587 776 909 1397 1496 2460 2963", "structure_Å": "C1 0.00 0.00 1.64; H2 -0.15 -1.09 1.98; H3 -0.28 0.56 2.55; C4 1.84 -0.19 1.67; O5 2.32 -1.13 2.32; Mo(s) -0.34 -1.63 0.01; Mo(s) -1.27 0.96 0.06; Mo(s) 1.47 0.94 0.09; Mo(s) 2.52 -1.73 0.09"}}, "notes": ["No barrier was sought between the gas and its adsorbed state."], "run_times": ["a search for a fragment's poses with the learned potential PET-MAD (69 atoms): 144 s on 16 vCPUs (AMD EPYC).", "a search for a step's saddles with the learned potential PET-MAD (69 atoms): 241 s on 16 vCPUs (AMD EPYC).", "rev-vdW-DF2 search for a saddle and its ends in our DFT code, with the learned potential PET-MAD choosing the steps (69 atoms): 543 s on 16 vCPUs (AMD EPYC).", "rev-vdW-DF2 relaxation of a slab in our DFT code (64 atoms): 29 s on 16 vCPUs (AMD EPYC).", "rev-vdW-DF2 single point on a slab in our DFT code, with a search for lower electronic states, 3 runs (64 to 69 atoms): 19 to 253 s each on 16 vCPUs (AMD EPYC).", "r²SCAN+rVV10 single point on a slab in our DFT code, with a search for lower electronic states, 2 runs (64 to 69 atoms): 123 to 149 s each on 16 vCPUs (AMD EPYC).", "optB88-vdW single point on a slab in our DFT code, with a search for lower electronic states, 2 runs (64 to 69 atoms): 37 to 63 s each on 16 vCPUs (AMD EPYC).", "RPBE single point on a slab in our DFT code, with a search for lower electronic states, 2 runs (64 to 69 atoms): 32 to 37 s each on 16 vCPUs (AMD EPYC).", "searches for saddles and their ends with a learned potential, and not DFT (69 atoms): 14 s on one shared H100.", "rev-vdW-DF2 force constants of an adsorbate by finite differences in our DFT code (69 atoms): 345 s on 16 vCPUs (AMD EPYC)."]}